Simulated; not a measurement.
{"formula": "RhIrO4", "space_group": "Cmmm", "property": "relaxed structure and formation energy", "method": {"name": "r²SCAN", "program": "our DFT code", "known_error": "On oxides and halides in our tests, it missed measured formation enthalpies by 0.07 eV per atom and volumes by 1% on average. Its competing phases and elements may have used any of our builds. Put on one zero, their energies agreed within 0.13 meV per atom in nine of ten, but about one magnetic run in fifty ended in another state."}, "notes": ["The values with spin–orbit coupling rest on a further run, with no atom moved and the spins started along c. All the others leave it out. In our tests on six compounds, our DFT code and VASP differed by 0.01 eV per atom on average in the coupling's effect on the formation energy.", "The hull is built from a list of measured and predicted phases of these elements, in the same method. Most of those were relaxed by a learned potential and then loosely by DFT, which in a few left the potential's cell as it was.", "In our tests the cohesive energies of 22 transition metals missed by 0.4 eV per atom on average, and a compound carries its elements' errors in proportion.", "The states at the Fermi level are averaged over about 0.1 eV.", "A label such as O1 counts that element's sites, in the structure's order.", "The formation energy is relative to fcc Rh, fcc Ir and O₂ molecules.", "Our list of phases has no other structure of this formula, so none was compared.", "Without a U, r²SCAN can turn an insulating oxide or halide with moments into a metal.", "r²SCAN can give a metal moments that are too large, or that the real one lacks, and can choose the wrong order."], "caution": "Some of these results are doubtful; see the notes after them.", "values": {"formation_energy_eV_per_atom": -0.98, "energy_above_hull_meV_per_atom": 0, "cohesive_energy_eV_per_atom": 4.97, "band_gap_eV": 0.0, "states_at_fermi_level_per_eV_per_atom": 0.45, "unenhanced_sommerfeld_coefficient_mJ_per_K2_per_mol_of_atoms": 1.06, "density_g_per_cm3": 9.46, "volume_Å3_per_atom": 10.51, "magnetic_order": "antiferromagnetic", "kind_of_order_is_decided_in_this_method": false, "net_moment_μB_per_formula_unit": 0.0, "formation_energy_with_spin_orbit_eV_per_atom": -1.001, "band_gap_with_spin_orbit_eV": 0.0, "states_at_fermi_level_with_spin_orbit_per_eV_per_atom": 0.43, "dimensions_of_bonding": 3, "is_polar": false, "nearest_neighbours_Å": {"Ir–O": 1.92, "Rh–O": 1.98}, "neighbours": {"Rh": "6 O (2 at 1.98 and 4 at 1.99 Å) [RhO₆ octahedron, angles 77 to 103°]", "Ir": "6 O (2 at 1.92 and 4 at 1.98 Å) [IrO₆ octahedron, angles 76 to 104°]", "O1": "1 Ir at 1.92 Å and 2 Rh at 1.99 Å", "O2": "1 Rh at 1.98 Å and 2 Ir at 1.98 Å"}, "shortest_distances_of_other_pairs_Å": {"Rh–Rh": 3.13, "Ir–Ir": 3.13, "Rh–Ir": 3.53}, "lowest_mixture_of_other_formulas": [{"formula": "Rh2IrO6", "space_group": "P4_2/mnm", "share_of_atoms": 0.75, "formation_energy_eV_per_atom": -0.979, "structure_is_by_analogy": true}, {"formula": "IrO2", "space_group": "P4_2/mnm", "share_of_atoms": 0.25, "formation_energy_eV_per_atom": -0.949, "structure_is_from": "the Materials Project"}], "energy_above_that_mixture_meV_per_atom": -9}, "structure": {"cell": {"a": 6.323, "b": 6.377, "c": 3.127}, "sites": [["Rh", "2a", 0, 0, 0], ["Ir", "2c", 0.5, 0, 0.5], ["O", "4h", 0.1956, 0, 0.5], ["O", "4i", 0, 0.31, 0]], "relaxed_in": "r²SCAN", "before_relaxation": {"source": "a calculated one from the Open Quantum Materials Database", "space_group": "P2/m", "cell": {"a": 4.269, "b": 3.119, "c": 4.715, "beta": 90.53}, "sites": [["Rh", "1a", 0, 0, 0], ["Ir", "1h", 0.5, 0.5, 0.5], ["O", "2m", 0.2771, 0, 0.6628], ["O", "2n", 0.2257, 0.5, 0.1716]]}}, "notes_on_the_results": {"notes": ["DFT reaches this structure both by itself and after a learned potential has taken the relaxation's first steps. No distortion of lower symmetry was looked for, except any that an order of spins or orbitals brings, so the crystal may be unstable against one.", "The crystal's relaxation began in space group P2/m with 6 atoms in the primitive cell, and ended within 0.03 Å of the higher symmetry of space group Cmmm.", "Through its 6 O, Rh shares edges with 2 Rh, and corners with 8 Ir. Through its 6 O, Ir shares edges with 2 Ir, and corners with 8 Rh.", "The relaxed crystal is itself among the listed phases, one from OQMD.", "The magnetic order is undecided, since the lowest states are too close to rank with confidence.", "Spin–orbit coupling takes its largest spin moment from 0.21 to 0.12 μB."]}, "run_times": {"relaxation_and_ground_state": ["The learned potential PET-MAD, first guess at the structure, which DFT may not use (6 atoms): 14 s on 4 vCPUs (AMD EPYC).", "Our DFT code, r²SCAN single point, 7 runs (6 atoms): from 7 s (432 k-points, light settings) to 13 s (432 k-points, spin-polarised, light settings) on 4 vCPUs, summing to 67 s.", "Our DFT code, r²SCAN single point, 6 runs (12 atoms, spin-polarised): from 7 s (216 k-points, light settings) to 17 s (702 k-points) on 16 vCPUs (AMD EPYC), summing to 53 s.", "Our DFT code, r²SCAN relaxation, 5 runs: from 8 s (6 atoms, 240 k-points, spin-polarised, 6 steps) to 24 s (6 atoms, 560 k-points, spin-polarised, 8 steps) on 16 vCPUs, summing to 79 s.", "Our DFT code, r²SCAN single point with band energies (12 atoms, 702 k-points, bands at 484 k-points, spin-polarised): 34 s on 16 vCPUs (AMD EPYC).", "Our DFT code, r²SCAN single point with density of states (12 atoms, 189 k-points, 1,512-point k-mesh for the density of states, spin-polarised): 16 s on 16 vCPUs (AMD EPYC).", "Our DFT code, r²SCAN+SOC single point with density of states (12 atoms, 189 k-points, 1,512-point k-mesh for the density of states): 60 s on 16 vCPUs (AMD EPYC).", "Together these used 70 vCPU-minutes."]}}